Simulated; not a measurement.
{"formula": "RbMnPaS3", "space_group": "Cmcm", "property": "band gap", "method": {"name": "HSE06, without phonons or spin–orbit coupling", "program": "dft", "known_error": "In our tests HSE06 and r²SCAN disagreed on which magnets are half-metals, as on Co₂MnSi and Co₂FeSi, and we have no test of one spin's gap against measurement."}, "notes": ["HSE06 exaggerates a metal's splitting of the spins, and can make a half-metal of one that really has no such gap, or no moments.", "The calculation keeps the crystal's symmetry, so it could miss a gap that needs orbitals or charges to order, or atoms to pair.", "The remaining notes are on the crystal's structure and ground state.", "Few compounds of Pa have been made, so a missing competing phase is likelier than usual.", "A partly filled 5f shell has several states in r²SCAN, and a calculation can end in one that is up to 0.1 eV per atom above the lowest, with another gap and another ranking of the magnetic orders.", "r²SCAN puts the filled 5f levels of protactinium too high and the empty ones too low, which can close a gap, and then makes its magnetic order unreliable.", "r²SCAN+rVV10 can give a metal moments that are too large, or that the real one lacks, and can choose the wrong order."], "caution": "The crystal's structure or ground state is in some doubt; see the notes after the results.", "structure": {"cell": {"a": 4.055, "b": 14.394, "c": 10.418}, "sites": [["Rb", "4c", 0, 0.2628, 0.25], ["Mn", "4c", 0, 0.5355, 0.25], ["Pa", "4a", 0, 0, 0], ["S", "4c", 0, 0.9458, 0.25], ["S", "8f", 0, 0.3766, 0.5582]], "relaxed_in": "r²SCAN+rVV10", "starting_structure": "a calculated one from the Alexandria database"}, "values": {"band_gap_eV": 0.0, "gap_of_one_spin_eV": 3.14}, "ground_state": {"method": "r²SCAN+rVV10", "program": "dft", "energy_above_hull_meV_per_atom": 15, "band_gap_eV": 0.0, "band_gap_with_spin_orbit_eV": 0.0, "magnetic_order": "ferrimagnetic", "kind_of_order_is_decided_in_this_method": false}, "notes_on_the_results": {"notes": ["The valence and conduction bands overlap, by at least 0.13 eV.", "It is a half-metal in HSE06: the majority spin has a gap of 3.14 eV, with the Fermi level about 2.3 eV above the gap's lower edge.", "In r²SCAN+rVV10 it is a half-metal too.", "The remaining notes are on the crystal's structure and ground state.", "The ground state's moments on protactinium are the spins alone, without the orbital moments that spin–orbit coupling brings. The real moments on protactinium, and their order, may be quite different, or they may vanish.", "The magnetic order is undecided, since the lowest states are too close to rank with confidence.", "The ground state's bands, in r²SCAN+rVV10, touch or overlap only slightly, and that functional can close a real gap.", "Spin–orbit coupling takes the ground state's density of states at the Fermi level from 0.11 to 0.19 per eV per atom."]}, "run_times": {"this_property": ["HSE06 single point with band energies (12 atoms, 81 k-points, bands at 10 k-points, spin-polarised): 15 min on 16 vCPUs (AMD EPYC).", "HSE06 single point with band energies, 2 runs (12 atoms, 81 k-points, bands at 10 k-points, spin-polarised): 7.8 to 8.3 min each on 32 vCPUs (AMD EPYC).", "PBEsol+U single point, 3 runs (12 atoms, 10 k-points, spin-polarised): 10 to 22 s each on 4 vCPUs (AMD EPYC), summing to 43 s.", "PBEsol+U search for the lowest filling of the orbitals (12 atoms, 10 k-points, spin-polarised, light settings): 16 s on 4 vCPUs (AMD EPYC).", "HSE06 single point with band energies, with its SCF unconverged, 2 runs (12 atoms, 81 k-points, bands at 10 k-points, spin-polarised): 2.0 to 3.0 min each on 32 vCPUs (Intel Xeon).", "Together these used 15 vCPU-hours."]}}